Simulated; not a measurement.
{"formula": "Sr2VF6", "space_group": "P2_1/c", "property": "band gap", "method": {"name": "HSE06, without phonons or spin–orbit coupling", "program": "dft", "known_error": "In our tests on 44 magnetic insulators of 3d metals, HSE06 missed the measured gap, mostly an edge of absorption, by 0.7 eV on average, and was usually too wide."}, "notes": ["Excitations within a partly filled d shell can absorb light far below this gap.", "The remaining notes are on the crystal's structure and ground state.", "r²SCAN+U can choose the wrong magnetic order, or give one to a crystal that really has none."], "caution": "The crystal's structure or ground state is in some doubt; see the notes after the results.", "structure": {"cell": {"a": 5.403, "b": 6.552, "c": 9.049, "beta": 122.24}, "sites": [["Sr", "4e", 0.2809, 0.1026, 0.7406], ["V", "2a", 0, 0, 0], ["F", "4e", 0.1264, 0.0501, 0.2533], ["F", "4e", 0.1995, 0.7137, 0.0645], ["F", "4e", 0.372, 0.1514, 0.0532]], "relaxed_in": "r²SCAN+U (U = 1 eV on V)", "starting_structure": "a calculated one from the Alexandria database"}, "values": {"band_gap_eV": 3.81, "gap_type": "direct", "valence_top_at": "Γ", "conduction_bottom_at": "Γ", "least_direct_gap_eV": 3.81, "sizes_of_the_largest_moments_within_atomic_spheres_μB": {"V": 2.21}}, "ground_state": {"method": "r²SCAN+U", "program": "dft", "energy_above_hull_meV_per_atom": 67, "band_gap_eV": 2.87, "magnetic_order": "ferromagnetic", "kind_of_order_is_decided_in_this_method": false}, "notes_on_the_results": {"notes": ["Both edges belong to the majority spin.", "The remaining notes are on the crystal's structure and ground state.", "The magnetic order is undecided, since the lowest states are too close to rank with confidence.", "The gap depends on the order: in r²SCAN+U and on the same k-points, another state, with opposed spins and no net moment, has a gap that is 0.10 eV wider."]}, "run_times": {"this_property": ["HSE06 single point with band energies (18 atoms, 36 k-points, bands at 7 k-points, spin-polarised): 38 s on 16 vCPUs (AMD EPYC)."]}}